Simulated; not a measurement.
{"formula": "Si5O(PO4)6", "space_group": "R-3", "property": "point defect", "of": {"defect": "C on O's site", "site": ["O", "18f", 0.0828, 0.87, 0.1374]}, "method": {"name": "r²SCAN supercell at one k-point, searched from several starting structures in PBEsol, relaxed in VASP, given its energies by single points in our DFT code, corrected for its size, and set against HSE06's band edges", "program": "VASP 6.6.1 for the supercells' structures, with our DFT code for their energies, our DFT code for the band edges and the permittivity, and pydefect 0.10.1 for the correction", "known_error": "Twenty-four acceptors' levels were 0.26 eV from measured ones on average, and mostly too deep; formation energies were 0.5 eV off for Schottky and Frenkel pairs, nearly all in halides, and a like calculation of neutral oxygen vacancies was 0.8 eV off. All those tests but the oxygen vacancies' had VASP's energies for the supercells, and not our DFT code's. The cells weren't relaxed again in our DFT code, which would usually change the energies only slightly. A capture's relaxation and emission peak are more sensitive to that."}, "notes": ["The remaining notes are on the crystal's structure and ground state.", "The gap in r²SCAN is typically 20 to 30% too narrow, by our tests."], "caution": "Some of these results are doubtful; see the notes after them.", "values": {"host_band_gap_eV": 7.84, "stable_charges": [2, 0, -1, -2], "transition_levels": [{"charges": "+2/0", "above_valence_band_eV": 2.68, "below_conduction_band_eV": 5.16}, {"charges": "0/-1", "above_valence_band_eV": 4.58, "below_conduction_band_eV": 3.27}, {"charges": "-1/-2", "above_valence_band_eV": 4.6, "below_conduction_band_eV": 3.25}], "formation_energy_with_fermi_level_at_valence_band_top_eV": {"+2": null, "+1": 2.36, "0": 4.72, "-1": 9.29, "-2": null}, "formation_energy_with_fermi_level_in_mid_gap_eV": 4.72, "growth_for_these_energies": {"favours_the_defect": "most", "chemical_potentials_from_elements_at_0_K_eV": {"C": 0.0, "O": -3.23}, "in_equilibrium_with": ["elemental C", "elemental P", "solid SiO₂ from the Materials Project"]}, "unpaired_electrons": {"+2": null, "0": 2, "-1": 1, "-2": 0}}, "structure": {"cell": {"a": 7.868, "c": 24.196}, "sites": [["Si", "3a", 0, 0, 0], ["Si", "6c", 0, 0, 0.1799], ["Si", "6c", 0, 0, 0.4342], ["P", "18f", 0.0191, 0.2856, 0.9075], ["O", "3b", 0, 0, 0.5], ["O", "18f", 0.0206, 0.8188, 0.4101], ["O", "18f", 0.0647, 0.2092, 0.9593], ["O", "18f", 0.0804, 0.8742, 0.7783], ["O", "18f", 0.0828, 0.87, 0.1374]], "relaxed_in": "r²SCAN", "starting_structure": "a calculated one from the Materials Project"}, "ground_state": {"method": "r²SCAN", "program": "our DFT code", "energy_above_hull_meV_per_atom": 0, "magnetic_order": "none"}, "notes_on_the_results": {"notes": ["Charges from +2 to −2 were calculated, in a supercell of 108 atoms whose images lie 9.3 Å apart. There, at one mean-value k-point, away from Γ, VASP relaxed 21 defect structures with PBEsol, and then, with r²SCAN, the best at each charge that the defect held. A relaxation stops, often at its first step in the second functional, once it is predicted to gain under 4 meV more in the first or 8 meV in the second, and that gain is counted. One that runs out of steps may have up to 50 meV left. The size correction (after Kumagai and Oba) uses a static permittivity of 5.0 to 5.4 by axis. Of three sites it is on the one that is lowest at a charge of −2, by 0.53 and 2.32 eV in PBEsol. Its other charges were started only there, and on another site its levels may differ. Of the five sites that O has, only three were calculated.", "Aligned by the mean electrostatic potential, HSE06's valence-band top lies 0.90 eV below r²SCAN's, and its conduction-band bottom 0.26 eV above r²SCAN's, whose gap is 6.69 eV with the supercell's settings. Unless it is said below, a deep level stays put while those edges move, so its depth changes by that edge's shift.", "The formation energies and levels are from single points in our DFT code with r²SCAN, at the same k-point, on the structures that VASP relaxed: the perfect cell's and the defect's at charges of +2, +1, 0, −1 and −2. The elements' energies are our DFT code's too, as the chemical potentials are. The structures, the spins, the orbitals that decide which states count and the relaxation that follows a capture are VASP's. So are r²SCAN's own gap and band edges above, and the energy by which the perfect crystal traps a carrier, which therefore compares only roughly with the energies here.", "The level (+2/0) takes more than one electron at once (negative U), and there the charge +1 lies 0.33 eV higher.", "At a charge of −2, it has 2 P at 1.66 to 1.72 Å and 1 Si at 1.89 Å, where O had 1 P at 1.53 Å and 1 Si at 1.79 Å, and lies 0.3 Å off the site, and one P atom has moved 0.9 Å towards the defect's site. At a charge of −1, with one unpaired electron and 70% of the atoms' spin on one C, it has 2 P at 1.71 to 1.97 Å and 1 Si at 1.87 Å, where O had 1 P at 1.53 Å and 1 Si at 1.79 Å, and lies 0.5 Å off the site. At a charge of 0, with two unpaired electrons and 76% of the atoms' spin on one C, it has 1 P at 1.70 Å and 1 Si at 1.87 Å, where O had 1 P at 1.53 Å and 1 Si at 1.79 Å. At a charge of +2, it has 2 O at 1.43 Å and 1 Si at 1.83 Å, where O had 1 P at 1.53 Å and 1 Si at 1.79 Å (of which 1 P is now 1.89 Å away), and lies 1.4 Å off the site, and one O atom has moved 0.7 Å towards the defect's site.", "O₂ is taken as no richer than at 1000 K and 1 bar, and all else is at 0 K. With the Fermi level near enough to the valence-band top, or near enough to the conduction-band bottom, its energy may be below zero, and if so it would form until it had pushed the Fermi level back.", "The charge −1 is stable by only 0.01 eV, which is within this method's error, so it may not be stable at all. Each charge's spin was chosen at a k-point that splits degenerate levels, and in PBEsol unless another came close there, so a higher one may be the true one. Only the nearest neighbours are listed, so longer bonds may be left out. HSE06 often makes so wide a gap too narrow, by a few tenths of an eV or, in the widest, by over 2 eV, so levels may lie further from one edge or both than is given, and one just inside the true gap may be missed. The edges' error also passes into the formation energies of charged states, and of those with a shallow or localised carrier.", "At one or more charges, the potentials at the distant atoms, on which the correction for the supercell's size is aligned, disagree among themselves. So that correction is unusually uncertain there, and the values that it's likeliest to spoil aren't given.", "With two or more holes, this defect may have a lower structure than the search found, since the atoms around it can then bond or move in more ways than were tried. So the values that this is likeliest to change aren't given, and the others are for the structures that were found."]}, "run_times": {"this_property": ["Our DFT code, r²SCAN single point (36 atoms, 25 k-points): 10 s on 4 vCPUs (AMD EPYC).", "Our DFT code, HSE06 single point with band energies (36 atoms, 16 k-points, bands at 1 k-point): 66 s on 16 vCPUs (AMD EPYC).", "Our DFT code, r²SCAN single point with band energies (36 atoms, 4×4×4 k-mesh, bands at 4 k-points): 8 s on 16 vCPUs (AMD EPYC).", "Our DFT code, r²SCAN DFPT Γ-point phonons, permittivity and Born charges with their ground state (36 atoms, 25 k-points, further k-points of its own for the field's response): 82 s on 16 vCPUs (AMD EPYC).", "pydefect, finite-size charge corrections, 19 runs: 2 to 3 s each on 4 vCPUs (AMD EPYC), summing to 51 s.", "Our DFT code, r²SCAN single point, 6 runs (108 atoms, 1 k-point): from 14 s to 68 s (spin-polarised, charged cell) on 4 vCPUs (Intel Xeon), summing to 4.1 min.", "Its runs, timed or not, include those on the perfect crystal, and any on an element, but not those behind its hull of competing phases."]}}